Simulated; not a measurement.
{"formula": "Ga2GeSe", "space_group": "I-42d", "property": "point defect", "of": {"defect": "Ge vacancy"}, "method": {"name": "DD-RSH-CAM supercell at one k-point, with the atoms held where r²SCAN left them after a search in PBEsol, and corrected for its size", "program": "VASP 6.6.1, with our DFT code for the band gap and the permittivities, and pydefect 0.10.1 for the correction", "known_error": "Seven anion vacancies' levels were 0.2 eV from measured ones on average."}, "notes": ["Charges from +4 to −2 were calculated, in a supercell of 48 atoms whose images lie 10.7 Å apart. There, at one mean-value k-point, away from Γ, VASP relaxed 19 defect structures with PBEsol, and then, with r²SCAN, the best at each charge that the defect held. A relaxation stops, often at its first step in the second functional, once it is predicted to gain under 4 meV more in the first or 8 meV in the second, and that gain is counted. One that runs out of steps may have up to 50 meV left. The size correction (after Kumagai and Oba) uses a static permittivity of 15.5 to 16.4 by axis."], "caution": "Some of these results are doubtful; see the notes after them.", "structure": {"cell": {"a": 5.728, "c": 11.579}, "sites": [["Ga", "8d", 0.2283, 0.25, 0.125], ["Ge", "4a", 0, 0, 0], ["Se", "4b", 0, 0, 0.5]], "relaxed_in": "r²SCAN", "starting_structure": "a calculated one from the Alexandria database"}, "values": {"host_band_gap_eV": 1.33, "stable_charges": [2, 0, -2], "further_charges_may_be_stable": true, "transition_levels": [{"charges": "+2/0", "above_valence_band_eV": 0.3, "below_conduction_band_eV": 1.03}, {"charges": "0/-2", "above_valence_band_eV": 0.79, "below_conduction_band_eV": 0.55}]}, "ground_state": {"method": "r²SCAN", "program": "our DFT code", "energy_above_hull_meV_per_atom": 0, "magnetic_order": "none"}, "notes_on_the_results": {"notes": ["VASP then ran DD-RSH-CAM on five of the defect's structures and on the perfect cell, with the atoms held. Those are the states that were stable in r²SCAN or might become so, and the hybrid hasn't tested any other charge. The valence-band top is the perfect cell's highest level, moved by r²SCAN's step from its k-point to the true top, and the gap of 1.3 eV is DD-RSH-CAM's by our DFT code. DD-RSH-CAM's share of exact exchange falls from 100% at short range to 8% at long range, which is the inverse of the crystal's electronic permittivity, and is half way between at 0.4 Å.", "As the Fermi level rises through the gap, the defect's charge goes from +2 to 0, then −2. (+2/0) lies 0.30 eV above the valence-band top and 1.03 eV below the conduction-band bottom. It takes more than one electron at once (negative U), and there the charge +1 lies 0.19 eV higher. (0/−2) lies 0.79 eV above the valence-band top and 0.55 eV below the conduction-band bottom. It takes more than one electron at once, but there the charge −1 lies 0.09 eV higher, so near that a negative U isn't shown.", "Counting from the valence-band top, the study from r²SCAN's energies, in HSE06's gap of 1.2 eV, has (+2/0) at 0.18 eV; (0/−2) at 0.57 eV. That puts (+2/0) 1.02 eV and (0/−2) 0.63 eV below HSE06's conduction-band bottom.", "At a charge of +2, its 4 nearest Ga (at first 2.42 Å away) move by up to 0.6 Å outwards and 0.5 Å inwards. At a charge of 0, one Ga atom nearby moves 1.1 Å, and then has 1 Ge at 2.45 Å, 1 Se at 2.56 Å and 1 Ga at 2.62 Å, while one other Ga atom moves 0.9 Å. At a charge of −2, one Ga atom nearby moves 1.9 Å, into the empty site, and then has 3 Ga at 2.44 to 2.59 Å and 1 Ge at 2.71 Å.", "At a charge of −2 it has in effect become Ga on Ge's site beside a vacancy of Ga. No barrier to that change was calculated, so a plain vacancy may persist, with other levels. Only the nearest neighbours are listed, so longer bonds may be left out.", "The study in r²SCAN has these doubts, which the hybrid hasn't tested. With the Fermi level at the valence-band top, Se on Ge's site and a distant vacancy of Se together cost 0.9 eV less, so there this vacancy may turn into such a pair.", "The remaining notes are on the crystal's structure and ground state.", "At its size, the gap in r²SCAN is typically 20 to 40% too narrow, by our tests, and can be under half the real one."]}, "run_times": {"this_property": ["Our DFT code, r²SCAN DFPT permittivity and Born charges with their ground state (8 atoms, 147 k-points, further k-points of its own for the field's response): 59 s on 16 vCPUs (AMD EPYC).", "Our DFT code, RPA@r²SCAN dielectric matrix at one q-point with its ground state (8 atoms, 4 k-points, 793 empty bands, 150 eV screening cutoff): 16 s on 16 vCPUs (AMD EPYC).", "Our DFT code, DD-RSH-CAM single point (8 atoms, 75 k-points): 42 s on 16 vCPUs (AMD EPYC).", "Our DFT code, DD-RSH-CAM's screened stand-in single point with band energies (8 atoms, 75 k-points, bands at 1 k-point): 53 s on 16 vCPUs (AMD EPYC).", "Our DFT code, r²SCAN single point (8 atoms, 75 k-points): 15 s on 4 vCPUs (Intel Xeon).", "Our DFT code, HSE06 single point with band energies (8 atoms, 75 k-points, bands at 1 k-point): 26 s on 16 vCPUs (AMD EPYC).", "Our DFT code, r²SCAN single point with band energies (8 atoms, 5×5×5 k-mesh, bands at 4 k-points): 10 s on 4 vCPUs (AMD EPYC).", "Our DFT code, r²SCAN DFPT Γ-point phonons, permittivity and Born charges with their ground state (8 atoms, 147 k-points, further k-points of its own for the field's response): 79 s on 16 vCPUs (AMD EPYC).", "pydefect, finite-size charge corrections, 23 runs: 2 to 3 s each on 4 vCPUs, summing to 55 s.", "Its runs, timed or not, include those on the perfect crystal, and the semilocal search for the defect's structures."]}}